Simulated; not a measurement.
{"formula": "CuScSnS3", "space_group": "Pnma", "property": "relaxed structure and formation energy", "method": {"name": "r²SCAN", "program": "dft", "known_error": "On compounds other than oxides and halides in our tests, it missed measured formation enthalpies by 0.06 eV per atom and volumes by 1.6% on average. Its competing phases and elements may have used any of our builds. Put on one zero, their energies agreed within 0.13 meV per atom in nine of ten, but about one magnetic run in fifty ended in another state."}, "notes": ["A learned potential took the relaxation's first steps, and DFT finished it. No distortion of lower symmetry was looked for, except any that an order of spins or orbitals brings, so the crystal may be unstable against one.", "The values with spin–orbit coupling rest on a further run, with no atom moved. All the others leave it out.", "The hull is built from a list of measured and predicted phases of these elements, in the same method. Most of those were relaxed by a learned potential and then loosely by DFT, which in a few left the potential's cell as it was.", "In our tests the cohesive energies of 22 transition metals missed by 0.4 eV per atom on average, and a compound carries its elements' errors in proportion.", "A label such as S1 counts that element's sites, in the structure's order.", "The formation energy is relative to fcc Cu, hcp Sc (ferromagnetic in r²SCAN, unlike the real metal; the moments lower that metal by about 40 meV per Sc atom), grey Sn and orthorhombic S₈.", "Our list of phases has no other structure of this formula, so none was compared.", "r²SCAN puts Cu's and Ag's filled d levels too high, so such a compound's gap is typically 0.6 to 1.1 eV too narrow, and can close."], "values": {"formation_energy_eV_per_atom": -1.106, "energy_above_hull_meV_per_atom": 52, "cohesive_energy_eV_per_atom": 4.45, "band_gap_eV": 1.15, "gap_is_direct": false, "least_direct_gap_eV": 1.44, "density_g_per_cm3": 4.55, "volume_Å3_per_atom": 19.66, "magnetic_order": "none", "formation_energy_with_spin_orbit_eV_per_atom": -1.101, "band_gap_with_spin_orbit_eV": 1.12, "least_direct_gap_with_spin_orbit_eV": 1.43, "dimensions_of_bonding": 3, "is_polar": false, "nearest_neighbours_Å": {"Cu–S": 2.26, "Sc–S": 2.54, "Sn–S": 2.87}, "neighbours": {"Cu": "4 S (1 at 2.26, 1 at 2.31 and 2 at 2.33 Å) and 4 Sc (2 at 3.04 and 2 at 3.19 Å) [CuS₄ tetrahedron]", "Sc": "6 S at 2.54 to 2.69 Å and 4 Cu (2 at 3.04 and 2 at 3.19 Å) [ScS₆ octahedron, angles 86 to 96°]", "Sn": "7 S at 2.87 to 3.20 Å [1 more S at 3.80 Å]", "S1": "1 Cu at 2.31 Å, 2 Sc at 2.69 Å and 3 Sn (1 at 2.87 and 2 at 2.98 Å)", "S2": "2 Cu at 2.33 Å (109° apart), 2 Sc at 2.62 and 2.64 Å and 2 Sn at 2.88 Å", "S3": "1 Cu at 2.26 Å, 2 Sc at 2.54 Å and 2 Sn at 3.20 Å"}, "shortest_distances_of_other_pairs_Å": {"Cu–Sn": 3.47, "Cu–Cu": 3.79, "Sc–Sc": 3.79, "Sn–Sn": 3.79}, "lowest_mixture_of_other_formulas": [{"formula": "CuScS2", "space_group": "P3m1", "share_of_atoms": 0.667, "formation_energy_eV_per_atom": -1.493, "structure_is_from": "the Materials Project"}, {"formula": "SnS", "space_group": "Pnma", "share_of_atoms": 0.333, "formation_energy_eV_per_atom": -0.488, "structure_is_from": "the Materials Project"}], "energy_above_that_mixture_meV_per_atom": 52}, "structure": {"cell": {"a": 9.773, "b": 3.79, "c": 12.742}, "sites": [["Cu", "4c", 0.2384, 0.25, 0.2195], ["Sc", "4c", 0.0194, 0.25, 0.74], ["Sn", "4c", 0.2872, 0.25, 0.4927], ["S", "4c", 0.0432, 0.25, 0.1177], ["S", "4c", 0.2631, 0.25, 0.8264], ["S", "4c", 0.4239, 0.25, 0.1142]], "relaxed_in": "r²SCAN", "before_relaxation": {"source": "a calculated one from the Open Quantum Materials Database", "space_group": "Pnma", "cell": {"a": 9.782, "b": 3.778, "c": 12.718}, "sites": [["Cu", "4c", 0.2366, 0.25, 0.2198], ["Sc", "4c", 0.0207, 0.25, 0.7415], ["Sn", "4c", 0.2793, 0.25, 0.501], ["S", "4c", 0.0395, 0.25, 0.1187], ["S", "4c", 0.2657, 0.25, 0.8284], ["S", "4c", 0.4218, 0.25, 0.1109]]}}, "notes_on_the_results": {"notes": ["Through its 4 S, Cu shares edges with 4 Sc and 3 Sn, and corners with 2 Cu (Cu–S–Cu 109°) and 3 Sn. Through its 6 S, Sc shares edges with 4 Cu, 2 Sc and 4 Sn, and corners with 2 Sc (Sc–S–Sc 137°) and 6 Sn. Through its 7 S, Sn shares faces with 2 Sn, edges with 3 Cu, 4 Sc and 2 Sn, and corners with 3 Cu and 6 Sc.", "No moments survive from a start with parallel spins.", "The band gap is indirect, from Γ to a point near k = (0, 0.38, 0). The least direct gap lies at Γ. Here k is in the reciprocal axes of the conventional cell."]}, "run_times": {"relaxation_and_ground_state": ["The learned potential PET-MAD, first guess at the structure, which DFT may not use (24 atoms): 9 s on 4 vCPUs (Intel Xeon).", "r²SCAN single point, 2 runs (24 atoms): 19 s (12 k-points) and 32 s (20 k-points, spin-polarised) on 4 vCPUs (Intel Xeon).", "r²SCAN relaxation, 2 runs (24 atoms): 9 s (20 k-points, 8 steps) and 16 s (84 k-points, 2 steps) on 16 vCPUs.", "r²SCAN single point with band energies, 2 runs (24 atoms, 20 k-points): 9 s (bands at 23 k-points) and 18 s (bands at 67 k-points) on 16 vCPUs (Intel Xeon).", "r²SCAN single point with band energies, 2 runs (24 atoms, 20 k-points): 28 s (bands at 7 k-points) and 32 s (bands at 10 k-points) on 4 vCPUs (Intel Xeon).", "r²SCAN+SOC single point with band energies (24 atoms, 12 k-points, bands at 15 k-points): 27 s on 16 vCPUs (Intel Xeon).", "Together these used 29 vCPU-minutes."]}}